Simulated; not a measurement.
{"formula": "Nd3Ga5O12", "space_group": "Ia-3d", "property": "effective masses", "method": {"name": "r²SCAN without spin–orbit coupling or phonons, as the bare bands' conductivity masses, averaged over each edge's carriers at 300 K", "program": "Our DFT code and BoltzTraP2 26.3.1"}, "notes": ["The distance to the next band is the least at one k-point, among the states within 0.1 eV of the edge.", "Real 4f levels, which are left out, can lie within the gap, and then take the place of a band edge.", "The remaining notes are on the crystal's structure and ground state.", "Nd is calculated as trivalent, with its 4f electrons held in the core, so their moment and levels are left out. Its PAW file is pslibrary's, regenerated with an added f projector that was set by agreement with VASP.", "The gap in r²SCAN is usually too narrow, but the 4f levels that are left out, above all Pr's and Tb's, can really lie inside a wide gap, and make the real one narrower still."], "caution": "Some of these results are doubtful; see the notes after them.", "values": {"electron_mass_mₑ": 0.35, "electron_density_of_states_mass_mₑ": 0.34, "effective_density_of_conduction_states_at_300_K_per_cm3": 5.1e+18, "conduction_bottom_at": "Γ", "distance_to_the_next_conduction_band_eV": 0.8, "hole_mass_mₑ": 7.5, "hole_density_of_states_mass_mₑ": 11, "effective_density_of_valence_states_at_300_K_per_cm3": 9.3e+20, "valence_top_at": "Γ", "distance_to_the_next_valence_band_eV": 0.0}, "structure": {"cell": {"a": 12.53}, "sites": [["Nd", "24c", 0.125, 0, 0.25], ["Ga", "16a", 0, 0, 0], ["Ga", "24d", 0.375, 0, 0.25], ["O", "96h", 0.0304, 0.0519, 0.6483]], "relaxed_in": "r²SCAN", "starting_structure": "a calculated one from the Materials Project"}, "ground_state": {"method": "r²SCAN", "program": "our DFT code", "energy_above_hull_meV_per_atom": 0, "magnetic_order_without_4f_moments": "none"}, "notes_on_the_results": {"notes": ["Three bands meet at the valence top, to within 5 meV."], "on_the_method": {"known_error": "We have no test on bands as narrow as its holes', whose masses depend strongly on the functional, and whose real carriers often hop as small polarons."}}, "run_times": {"this_property": ["Our DFT code, r²SCAN single point with band energies, 7 runs (80 atoms, 3×3×3 k-mesh): from 11 s (bands at 8 k-points) to 5.7 min (bands at 320 k-points) on 16 vCPUs, summing to 14 min.", "BoltzTraP2, band interpolation and Boltzmann transport (80 atoms, 29 bands, 138 irreducible k-points): 5 s on 4 vCPUs (AMD EPYC).", "Together these used 3.6 vCPU-hours."]}}